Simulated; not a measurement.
{"subject": "A step of wet etching: the Si–Si bond of Si(OH)–Si at a corner of a ten-atom cage cut from silicon and capped with H, as on a (111) face, attacked in water by water, helped by H₃PO₄, with 3 further water molecules", "context": "The cluster is a free molecule that stands for one site of silicon, with no lattice to hold it. The etchant is met in hot phosphoric acid. Clusters and etchants are crossed systematically, so this needn't be a workable etch, and one step's rate isn't a film's etch rate.", "cluster_smiles": "O[Si:1]12[SiH2][SiH]3[SiH2][SiH]([SiH2][SiH]([SiH2]3)[SiH2:2]1)[SiH2]2", "etchant_smiles": "[OH2:3].OP(O)(O)=O", "numbered_atoms": "1 is the centre, 2 leaves it, and 3 or an atom like it attacks. Protons on N, O, S and halogens are free to move, so the names are of the starting forms.", "total_charge": 0, "method": {"search": "A learned potential (OrbMol-v2), with a correction for the solvent that we fitted to DFT, searched at random for the complexes, intermediates and saddles, with protons passing directly or by way of the other molecules. It kept only paths on which the named etchant breaks the named bond, though a water may bind the centre too, and which leave the cluster's other bonds whole. So an attack by another of the molecules, on another bond or on a capping group may be faster. Most of that search ran on a quicker network that we taught to copy the potential, which then refined the lowest. All structures are closed shells, so no path by way of radicals, or of the solid's own electrons and holes, was searched.", "structures_and_vibrations": "B3LYP-D4 in PySCF, in a C-PCM continuum of water with SMD's radii (but at least 2 Å for metals), then converged the lowest candidates, followed each saddle downhill to both its ends by relaxations in short steps, and gave the vibrations, by differences of its forces. Its basis is def2-SVP on H to F, and def2-TZVP on heavier atoms without the main groups' f functions, with diffuse functions on N, chalcogens and halogens. Every structure, vibration and energy here is from DFT or beyond. ", "energies": "Final energies are single points by PySCF, in the def2-TZVPD basis with density fitting, in SMD's continuum of water at 25 °C, with SMD18's radii for Br and I and at least 2 Å for each metal. Elements past Kr have def2's scalar-relativistic core potentials, and there is no other relativity, no spin–orbit coupling and no counterpoise correction. The second continuum is C-PCM, with 1.2 times the van der Waals radii (1.32 Å for H, and at least 2.4 Å for metals) and no surface tensions. The values in a vacuum are on the same structures. There most ions with two or more negative charges don't bind their last electrons, which only the basis holds in. CCSD(T) is a composite estimate of its basis limit in a vacuum, with ωB97M-V's solvation energy added: Hartree–Fock in quadruple zeta, MP2's correlation extrapolated from triple and quadruple zeta (both by PySCF), and Psi4's DLPNO-CCSD(T) less its local MP2 in triple zeta, with its normal cut-offs, but for a tight one on pairs and looser ones on triples. The bases are jun-cc-pV(n+d)Z for H, B to F and Al to Cl, cc-pwCVnZ for the d block, and aug-cc-pwCVnZ less its highest diffuse shell for the heavier p block, with core potentials from Cu on. The d block's outer cores and the heavier p block's d shells are correlated, and other cores are frozen. On 14 small reactions of ours, the local approximation was 0.014 eV (0.6% of their mean size) from canonical CCSD(T) on average, and at most 0.04 eV (3%), and bound every complex a little too weakly.", "charges_and_bond_orders": "Charges, Wiberg's bond orders (both in intrinsic atomic orbitals) and frontier levels are ωB97M-V's in SMD. Atoms are numbered by their lines in that point's own structure, and angles are in degrees.", "free_energies": "A free energy adds to each method's energy the zero-point and thermal terms of a rigid rotor and harmonic oscillator, with Grimme's free-rotor entropy for soft modes, at 1 mol/L. Each state is the lowest arrangement that was found for it, with no symmetry number or entropy of conformers, so values are for one bond. Changes of conformer and of hydrogen bonds, the moves of protons away from an intermediate's centre or within the reactants' and products' complexes, and a metal's uptake of water are all taken to be fast.", "barriers_and_rates": "The barrier is the largest rise in free energy along the path, from the separate reactants, their complex, or any intermediate that is reached before that rise's top. B3LYP-D4, with estimated thermal terms, judges which minima off the path are so reached. But where such a minimum seemed deep enough to raise the barrier, and its way in lay within about 30 kJ/mol of that top, ωB97M-V at 25 °C settles it for all methods. Every method's barrier is along the path that is lowest by ωB97M-V, which needn't be its own lowest. Rates are Eyring's, with no tunnelling or recrossing. The continuum is that of pure water at 25 °C at every temperature, which is a rough stand-in for a hot or concentrated bath, and its own entropy is counted in the energy. Bringing molecules together costs a gas's entropy here, so a barrier from the separate reactants probably grows too fast with temperature, by roughly 15 kJ/mol in 100 K, and these rates give no reliable activation energy."}, "known_errors": "These calculations missed their check against measurements, in every method. On 31 measured rates of molecules in water, ωB97M-V's barriers are 13 kJ/mol (17%) off on average, which is over a hundredfold in rate. It orders 49 of 53 clearly different pairs of molecules' rates rightly, but its differences are about as far off as the measured ones are large. Against 19 etch rates of Si, Ge and their compounds, each taken as one site's barrier, it's 27 kJ/mol (30%) off, and orders only 16 of 21 clear pairs rightly, so it doesn't predict selectivities. Its 22 activation energies are 30 kJ/mol (51%) too low on average. No molecule tested an oxidation, fluoride's attack on Si, or any bond of Si or Ge but Si–O, and nothing tested HfO₂, ZrO₂, a low-k film or any III–V compound but AlN. For Si–Si and Si–H bonds, ωB97M-V's barriers are 4 kJ/mol (5%) off on average against five etch rates of silicon, in baths with no oxidant. Water's own path also runs in such a bath, so a barrier above water's doesn't mean that this etchant slows the step. In our own tests, three new searches in place of the one, with an earlier and less thorough way of following them up, moved 102 barriers by 4 kJ/mol (6%) on average, 13 of them by over 10, and by at most 26. Converging and vibrating the structures again in a triple-zeta basis on every atom moved 21 smaller cases' barriers by 1.2 kJ/mol (1.4%) on average, and by at most 4. The forces leave out the grid's response. Adding it, on a finer grid, moved 34 structures' free energies by 0.3 kJ/mol on average (0.4% of a typical barrier), and by at most 3.", "separate_reactants": {"about": "The zero of every level is the cluster alone at 1 mol/L, and the etchant together with its waters at 1 mol/L, each in the continuum.", "cluster": {"centre": "Si2", "centre's_charge": 0.55, "centre's_neighbours": [{"atoms": "Si2–Si10", "group": "SiH₂(Si), which leaves", "length_ang": 2.346, "bond_order": 0.97, "charge": 0.21}, {"atoms": "Si2–O1", "group": "OH", "length_ang": 1.681, "bond_order": 0.74, "charge": -0.9, "hydrogen_bonds_accepted": 0, "angle_from_the_leaving_atom": 106}, {"atoms": "Si2–Si3", "group": "SiH₂(Si)", "length_ang": 2.354, "bond_order": 0.95, "charge": 0.19, "angle_from_the_leaving_atom": 109}, {"atoms": "Si2–Si11", "group": "SiH₂(Si)", "length_ang": 2.354, "bond_order": 0.95, "charge": 0.19, "angle_from_the_leaving_atom": 109}], "highest_filled_eV": -9.051, "lowest_empty_eV": 0.163}, "etchant_with_its_waters": {"molecules": "H₃PO₄ + 4 H₂O", "highest_filled_eV": -11.133}}, "mechanism": "associative: the centre takes a new group, and the bond breaks afterwards", "lowest_path_found": [{"point": "the reactants' complex", "molecules": "Si₁₀H₁₆O + H₃PO₄ + 4 H₂O", "free_energy_at_25_C_kJ_per_mol": {"ωB97M-V": 9.8, "PBE0-D3(BJ)": 1.3, "r²SCAN-D4": 3.1, "LC-ωPBE-D3(BJ)": 6.5, "ωB97M-V in C-PCM": 12.5}, "energy_without_thermal_terms_by_ωB97M-V_kJ_per_mol": -52.1, "centre": "Si2", "centre's_charge": 0.53, "centre's_neighbours": [{"atoms": "Si2–Si10", "group": "SiH₂(Si), which leaves", "length_ang": 2.348, "bond_order": 0.97, "charge": 0.21}, {"atoms": "Si2–O1", "group": "OH", "length_ang": 1.676, "bond_order": 0.75, "charge": -0.88, "hydrogen_bonds_accepted": 1, "angle_from_the_leaving_atom": 106}, {"atoms": "Si2–Si3", "group": "SiH₂(Si)", "length_ang": 2.352, "bond_order": 0.95, "charge": 0.2, "angle_from_the_leaving_atom": 110}, {"atoms": "Si2–Si11", "group": "SiH₂(Si)", "length_ang": 2.355, "bond_order": 0.94, "charge": 0.18, "angle_from_the_leaving_atom": 109}]}, {"point": "saddle 1", "what": "Between the two ends of its descents, Si2–O20 forms and H45 moves from O20 to O19.", "unstable_mode_per_cm": "415i", "that_mode_mostly_changes": ["O20–H45", "O19–H45"], "free_energy_at_25_C_kJ_per_mol": {"ωB97M-V": 90.0, "PBE0-D3(BJ)": 84.9, "r²SCAN-D4": 83.7, "LC-ωPBE-D3(BJ)": 91.9, "ωB97M-V in C-PCM": 95.0}, "energy_without_thermal_terms_by_ωB97M-V_kJ_per_mol": 40.7, "centre": "Si2", "centre's_charge": 0.77, "centre's_neighbours": [{"atoms": "Si2–Si10", "group": "SiH₂(Si), which leaves", "length_ang": 2.559, "bond_order": 0.7, "charge": -0.02}, {"atoms": "Si2–O1", "group": "OH", "length_ang": 1.729, "bond_order": 0.64, "charge": -0.82, "hydrogen_bonds_accepted": 1, "angle_from_the_leaving_atom": 91}, {"atoms": "Si2–Si3", "group": "SiH₂(Si)", "length_ang": 2.358, "bond_order": 0.92, "charge": 0.17, "angle_from_the_leaving_atom": 90}, {"atoms": "Si2–Si11", "group": "SiH₂(Si)", "length_ang": 2.355, "bond_order": 0.92, "charge": 0.17, "angle_from_the_leaving_atom": 89}, {"atoms": "Si2–O20", "group": "OH", "length_ang": 1.875, "bond_order": 0.41, "charge": -0.82, "hydrogen_bonds_accepted": 1, "angle_from_the_leaving_atom": 177}], "other_changing_bonds": [{"atoms": "O19–H45", "length_ang": 1.152, "bond_order": 0.48}, {"atoms": "O20–H45", "length_ang": 1.268, "bond_order": 0.36}]}, {"point": "intermediate 1", "what": "an adduct", "molecules": "Si₁₀H₁₇O₂⁻ + H₄PO₄⁺ + 3 H₂O", "free_energy_at_25_C_kJ_per_mol": {"ωB97M-V": 89.1, "PBE0-D3(BJ)": 84.3, "r²SCAN-D4": 82.6, "LC-ωPBE-D3(BJ)": 96.2, "ωB97M-V in C-PCM": 89.4}, "energy_without_thermal_terms_by_ωB97M-V_kJ_per_mol": 43.3, "centre": "Si2", "centre's_charge": 0.91, "centre's_neighbours": [{"atoms": "Si2–Si10", "group": "SiH₂(Si), which leaves", "length_ang": 2.892, "bond_order": 0.42, "charge": -0.18}, {"atoms": "Si2–O1", "group": "OH", "length_ang": 1.743, "bond_order": 0.57, "charge": -0.88, "hydrogen_bonds_accepted": 1, "angle_from_the_leaving_atom": 176}, {"atoms": "Si2–Si3", "group": "SiH₂(Si)", "length_ang": 2.341, "bond_order": 0.94, "charge": 0.18, "angle_from_the_leaving_atom": 82}, {"atoms": "Si2–Si11", "group": "SiH₂(Si)", "length_ang": 2.341, "bond_order": 0.93, "charge": 0.17, "angle_from_the_leaving_atom": 83}, {"atoms": "Si2–O18", "group": "OH", "length_ang": 1.721, "bond_order": 0.63, "charge": -0.82, "hydrogen_bonds_accepted": 1, "angle_from_the_leaving_atom": 84}], "imaginary_modes_counted_as_real_per_cm": ["8i"]}, {"point": "held point 1", "what": "No lower saddle was found for this part, in which Si2–Si10 breaks. In its place this is the structure relaxed with Si2–Si10 held apart, from which DFT falls to the bonded side when it's let go.", "force_left_on_that_bond_eV_per_ang": 0.02, "free_energy_at_25_C_kJ_per_mol": {"ωB97M-V": 97.8, "PBE0-D3(BJ)": 97.6, "r²SCAN-D4": 94.2, "LC-ωPBE-D3(BJ)": 112.1, "ωB97M-V in C-PCM": 97.0}, "energy_without_thermal_terms_by_ωB97M-V_kJ_per_mol": 56.4, "note": "By ωB97M-V, with the thermal terms, it lies under a neighbouring minimum, and so is no barrier from that side.", "centre": "Si2", "centre's_charge": 1.07, "centre's_neighbours": [{"atoms": "Si2–Si10", "group": "SiH₂(Si), which leaves", "length_ang": 3.819, "bond_order": 0.04, "charge": -0.32}, {"atoms": "Si2–O1", "group": "OH", "length_ang": 1.675, "bond_order": 0.75, "charge": -0.85, "hydrogen_bonds_accepted": 1, "angle_from_the_leaving_atom": 162}, {"atoms": "Si2–Si3", "group": "SiH₂(Si)", "length_ang": 2.364, "bond_order": 0.93, "charge": 0.16, "angle_from_the_leaving_atom": 79}, {"atoms": "Si2–Si11", "group": "SiH₂(Si)", "length_ang": 2.366, "bond_order": 0.93, "charge": 0.16, "angle_from_the_leaving_atom": 84}, {"atoms": "Si2–O18", "group": "OH", "length_ang": 1.684, "bond_order": 0.67, "charge": -0.86, "hydrogen_bonds_accepted": 1, "angle_from_the_leaving_atom": 58}]}, {"point": "intermediate 2", "what": "an intermediate with the bond broken and a new group on the centre", "molecules": "Si₁₀H₁₇O₂⁻ + H₄PO₄⁺ + 3 H₂O", "free_energy_at_25_C_kJ_per_mol": {"ωB97M-V": 102.6, "PBE0-D3(BJ)": 98.6, "r²SCAN-D4": 91.7, "LC-ωPBE-D3(BJ)": 119.2, "ωB97M-V in C-PCM": 102.4}, "energy_without_thermal_terms_by_ωB97M-V_kJ_per_mol": 57.1, "centre": "Si2", "centre's_charge": 1.11, "centre's_neighbours": [{"atoms": "Si2–Si10", "group": "SiH₂(Si), which leaves", "length_ang": 4.048, "bond_order": 0, "charge": -0.28}, {"atoms": "Si2–O1", "group": "OH", "length_ang": 1.678, "bond_order": 0.71, "charge": -0.86, "hydrogen_bonds_accepted": 1, "angle_from_the_leaving_atom": 149}, {"atoms": "Si2–Si3", "group": "SiH₂(Si)", "length_ang": 2.367, "bond_order": 0.91, "charge": 0.15, "angle_from_the_leaving_atom": 91}, {"atoms": "Si2–Si11", "group": "SiH₂(Si)", "length_ang": 2.371, "bond_order": 0.91, "charge": 0.14, "angle_from_the_leaving_atom": 83}, {"atoms": "Si2–O20", "group": "OH", "length_ang": 1.663, "bond_order": 0.72, "charge": -0.86, "hydrogen_bonds_accepted": 1, "angle_from_the_leaving_atom": 48}], "imaginary_modes_counted_as_real_per_cm": ["10i"]}, {"point": "saddle 2", "what": "Between the two ends of its descents, H46 moves from O20 to Si10 and H47 moves from O17 to O20.", "unstable_mode_per_cm": "718i", "that_mode_mostly_changes": ["O20–H46", "Si10–H46"], "free_energy_at_25_C_kJ_per_mol": {"ωB97M-V": 100.0, "PBE0-D3(BJ)": 92.4, "r²SCAN-D4": 82.5, "LC-ωPBE-D3(BJ)": 111.1, "ωB97M-V in C-PCM": 101.9}, "energy_without_thermal_terms_by_ωB97M-V_kJ_per_mol": 60.1, "note": "By ωB97M-V, with the thermal terms, it lies under a neighbouring minimum, and so is no barrier from that side.", "centre": "Si2", "centre's_charge": 1.08, "centre's_neighbours": [{"atoms": "Si2–Si10", "group": "SiH₂(Si), which leaves", "length_ang": 4.182, "bond_order": 0, "charge": -0.14}, {"atoms": "Si2–O1", "group": "OH", "length_ang": 1.68, "bond_order": 0.73, "charge": -0.86, "hydrogen_bonds_accepted": 1, "angle_from_the_leaving_atom": 142}, {"atoms": "Si2–Si3", "group": "SiH₂(Si)", "length_ang": 2.368, "bond_order": 0.92, "charge": 0.16, "angle_from_the_leaving_atom": 80}, {"atoms": "Si2–Si11", "group": "SiH₂(Si)", "length_ang": 2.353, "bond_order": 0.93, "charge": 0.16, "angle_from_the_leaving_atom": 105}, {"atoms": "Si2–O20", "group": "OH", "length_ang": 1.653, "bond_order": 0.74, "charge": -0.88, "hydrogen_bonds_accepted": 1, "angle_from_the_leaving_atom": 38}], "other_changing_bonds": [{"atoms": "Si10–H46", "length_ang": 1.907, "bond_order": 0.44}, {"atoms": "O17–H47", "length_ang": 1.089, "bond_order": 0.55}, {"atoms": "O20–H46", "length_ang": 1.154, "bond_order": 0.46}, {"atoms": "O20–H47", "length_ang": 1.358, "bond_order": 0.28}]}, {"point": "the products' complex", "molecules": "Si₁₀H₁₈O₂ + H₃PO₄ + 3 H₂O", "free_energy_at_25_C_kJ_per_mol": {"ωB97M-V": -52.1, "PBE0-D3(BJ)": -33.1, "r²SCAN-D4": -46.9, "LC-ωPBE-D3(BJ)": -39.6, "ωB97M-V in C-PCM": -52.2}, "energy_without_thermal_terms_by_ωB97M-V_kJ_per_mol": -109.2, "centre": "Si2", "centre's_charge": 1.08, "centre's_neighbours": [{"atoms": "Si2–Si10", "group": "SiH₃(Si), which leaves", "length_ang": 5.638, "bond_order": 0, "charge": 0.42}, {"atoms": "Si2–O1", "group": "OH", "length_ang": 1.682, "bond_order": 0.69, "charge": -0.86, "hydrogen_bonds_accepted": 1}, {"atoms": "Si2–Si3", "group": "SiH₂(Si)", "length_ang": 2.353, "bond_order": 0.92, "charge": 0.16}, {"atoms": "Si2–Si11", "group": "SiH₂(Si)", "length_ang": 2.347, "bond_order": 0.93, "charge": 0.18}, {"atoms": "Si2–O20", "group": "OH", "length_ang": 1.655, "bond_order": 0.77, "charge": -0.87, "hydrogen_bonds_accepted": 1}]}], "barrier": {"at_25_C_kJ_per_mol": {"ωB97M-V": 102.6, "PBE0-D3(BJ)": 98.6, "r²SCAN-D4": 94.2, "LC-ωPBE-D3(BJ)": 119.2, "ωB97M-V in C-PCM": 102.4}, "range_over_the_methods_kJ_per_mol": 25.0, "that_range_as_percent_of_ωB97M-V's_barrier": 24, "by_ωB97M-V_it_runs": "from the separate reactants to intermediate 2", "its_parts_by_ωB97M-V_kJ_per_mol": {"energy_in_a_vacuum": 14.1, "the_continuum": 43.0, "zero_point_energy": -9.1, "thermal_enthalpy": 0.9, "minus_T_times_entropy": 53.7}, "the_same_rise_by_the_structures'_B3LYP-D4_kJ_per_mol": 110.4}, "rates": [{"celsius": 25, "barrier_by_ωB97M-V_kJ_per_mol": 102.6, "log10_of_the_rate_per_second_with_1_mol_per_L_of_etchant": {"ωB97M-V": -5.2, "PBE0-D3(BJ)": -4.5, "r²SCAN-D4": -3.7, "LC-ωPBE-D3(BJ)": -8.1, "ωB97M-V in C-PCM": -5.2}, "log10_of_the_dilute_rate_constant_from_the_separate_reactants_by_ωB97M-V_L_per_mol_s": -5.2}, {"celsius": 80, "barrier_by_ωB97M-V_kJ_per_mol": 113.5, "log10_of_the_rate_per_second_with_1_mol_per_L_of_etchant": {"ωB97M-V": -3.9, "PBE0-D3(BJ)": -3.3, "r²SCAN-D4": -2.7, "LC-ωPBE-D3(BJ)": -6.4, "ωB97M-V in C-PCM": -4.0}}, {"celsius": 160, "barrier_by_ωB97M-V_kJ_per_mol": 129.6, "log10_of_the_rate_per_second_with_1_mol_per_L_of_etchant": {"ωB97M-V": -2.7, "PBE0-D3(BJ)": -2.2, "r²SCAN-D4": -1.7, "LC-ωPBE-D3(BJ)": -4.7, "ωB97M-V in C-PCM": -2.9}}], "another_path": {"mechanism": "associative: the centre takes a new group, and the bond breaks afterwards", "points": ["the reactants' complex", "saddle 1", "intermediate 1", {"point": "saddle 3", "what": "Between the two ends of its descents, Si2–Si10 breaks, H21 moves from O1 to Si10 and H39 moves from O13 to O1.", "unstable_mode_per_cm": "26i", "that_mode_mostly_changes": ["Si2–Si10", "Si10–H21"], "free_energy_at_25_C_kJ_per_mol": {"ωB97M-V": 112.2, "PBE0-D3(BJ)": 111.5, "r²SCAN-D4": 110.3, "LC-ωPBE-D3(BJ)": 128.8, "ωB97M-V in C-PCM": 116.8}, "energy_without_thermal_terms_by_ωB97M-V_kJ_per_mol": 48.6, "centre": "Si2", "centre's_charge": 1.02, "centre's_neighbours": [{"atoms": "Si2–Si10", "group": "SiH₂(Si), which leaves", "length_ang": 3.69, "bond_order": 0.07, "charge": -0.32}, {"atoms": "Si2–O1", "group": "OH", "length_ang": 1.701, "bond_order": 0.65, "charge": -0.84, "hydrogen_bonds_accepted": 2, "angle_from_the_leaving_atom": 63}, {"atoms": "Si2–Si3", "group": "SiH₂(Si)", "length_ang": 2.357, "bond_order": 0.94, "charge": 0.18, "angle_from_the_leaving_atom": 80}, {"atoms": "Si2–Si11", "group": "SiH₂(Si)", "length_ang": 2.36, "bond_order": 0.93, "charge": 0.17, "angle_from_the_leaving_atom": 80}, {"atoms": "Si2–O19", "group": "OH", "length_ang": 1.678, "bond_order": 0.74, "charge": -0.85, "hydrogen_bonds_accepted": 1, "angle_from_the_leaving_atom": 165}], "other_changing_bonds": [{"atoms": "Si10–H21", "length_ang": 2.34, "bond_order": 0.12}]}, "the products' complex"], "barrier_at_25_C_kJ_per_mol": {"ωB97M-V": 112.2, "PBE0-D3(BJ)": 111.5, "r²SCAN-D4": 110.3, "LC-ωPBE-D3(BJ)": 128.8, "ωB97M-V in C-PCM": 116.8}}, "net_reaction": {"about": "That bond's reaction with the neutral reagent, between separate molecules in the continuum with no explicit water, each at 1 mol/L but for water, which is pure. Against eight measured equilibria, ωB97M-V's net reactions are 28 kJ/mol (109%) too favourable for the four in which HF replaces a borate's OH, and 6 (47%) off on average for the rest.", "smiles": "O + O[Si]12[SiH2][SiH]3[SiH2][SiH]([SiH2][SiH]([SiH2]3)[SiH2]1)[SiH2]2 >> O[Si]1(O)[SiH2][SiH]2[SiH2][SiH]([SiH3])[SiH2][SiH]([SiH2]2)[SiH2]1", "free_energy_at_25_C_kJ_per_mol": {"ωB97M-V": -58.8, "PBE0-D3(BJ)": -37.1, "r²SCAN-D4": -52.6, "LC-ωPBE-D3(BJ)": -41.7, "CCSD(T)": -49.3, "ωB97M-V in C-PCM": -61.9}, "energy_without_thermal_terms_by_ωB97M-V_kJ_per_mol": -76.6}, "other_saddles_or_held_points": {"about": "These are the structures' own B3LYP-D4 energies, with no thermal terms, above the reactants' complex. None is on the paths above.", "list": [{"between": ["the reactants' complex", "an adduct"], "is_a_saddle": true, "energy_kJ_per_mol": 68.9, "changing_bonds_ang": ["Si–O 2.23"]}, {"between": ["the reactants' complex", "an adduct"], "is_a_saddle": true, "energy_kJ_per_mol": 90.8, "changing_bonds_ang": ["O–H 1.14", "Si–O 1.93", "O–H 1.28"]}, {"between": ["an adduct", "a side reaction's product"], "is_a_saddle": true, "energy_kJ_per_mol": 101.3, "changing_bonds_ang": ["Si–Si 3.79"]}, {"between": ["the reactants' complex", "the products' complex"], "is_a_saddle": true, "energy_kJ_per_mol": 107.7, "changing_bonds_ang": ["Si–Si 3.72", "Si–H 2.32"]}, {"between": ["the reactants' complex", "a side reaction's product"], "is_a_saddle": false, "energy_kJ_per_mol": 113.4, "changing_bonds_ang": ["Si–Si 3.82"]}]}, "starts_in_the_search": 8633, "doubts": ["Some of these results are doubtful; see the notes after them."], "series": ["A bond at a corner of a ten-atom cage cut from silicon and capped with H, as on a (111) face, in which what changes is the centre's groups", "Si–Si bonds of a centre with OH in cages cut from silicon, in which what changes is the site", "M(OH)–M′ in a ten-atom cage, as on a (111) face, in which what changes is the elements", "Si(OH)–Si at a corner of a ten-atom cage cut from silicon and capped with H, as on a (111) face with each etchant"], "structures_ang": {"the separate cluster": ["O -0.204 -1.137 -3.693", "Si -0.153 -0.662 -2.081", "Si -1.852 0.890 -1.586", "Si -1.662 1.619 0.638", "Si -1.861 -0.221 2.080", "Si -0.174 -1.782 1.607", "Si 1.921 -0.771 1.915", "Si 2.133 1.068 0.473", "Si 0.438 2.621 0.945", "Si 1.940 0.347 -1.755", "Si -0.368 -2.497 -0.622", "H -1.012 -1.572 -4.009", "H -1.753 2.056 -2.509", "H -3.186 0.258 -1.796", "H -2.740 2.609 0.932", "H -3.199 -0.854 1.909", "H -1.745 0.231 3.494", "H -0.305 -2.957 2.518", "H 2.060 -0.318 3.327", "H 3.004 -1.756 1.640", "H 3.468 1.706 0.664", "H 0.571 3.803 0.047", "H 0.571 3.095 2.350", "H 3.023 -0.627 -2.067", "H 2.088 1.509 -2.676", "H 0.688 -3.506 -0.920", "H -1.691 -3.151 -0.827"], "the reactants' complex": ["O 0.591 -1.316 -1.737", "Si 0.161 0.248 -1.317", "Si -2.052 0.378 -0.532", "Si -2.613 2.617 -0.100", "Si -1.161 3.465 1.538", "Si 1.053 3.369 0.766", "Si 1.247 4.641 -1.196", "Si -0.188 3.776 -2.839", "Si -2.402 3.881 -2.066", "Si 0.379 1.538 -3.267", "Si 1.599 1.126 0.328", "O -0.910 -5.406 2.798", "O 1.297 -5.081 1.503", "P 1.438 -3.682 0.816", "O 2.773 -3.850 0.029", "O 1.727 -2.599 1.917", "O 0.251 -3.312 -0.024", "O -0.374 -1.506 2.961", "O -1.982 -3.226 1.556", "O 3.241 -2.023 -1.713", "H 0.400 -2.049 -1.086", "H -2.198 -0.409 0.722", "H -2.985 -0.195 -1.543", "H -4.020 2.687 0.393", "H -1.527 4.873 1.858", "H -1.293 2.662 2.787", "H 1.970 3.911 1.810", "H 2.654 4.607 -1.686", "H 0.894 6.060 -0.915", "H -0.054 4.569 -4.096", "H -3.326 3.352 -3.108", "H -2.776 5.298 -1.799", "H -0.507 0.988 -4.332", "H 1.783 1.459 -3.759", "H 3.012 1.023 -0.136", "H 1.480 0.351 1.592", "H -0.811 -5.224 3.746", "H -1.449 -4.657 2.440", "H 0.439 -5.225 2.045", "H 2.998 -3.109 -0.646", "H 0.909 -2.142 2.323", "H -0.468 -0.588 2.664", "H -1.105 -2.000 2.516", "H -1.319 -3.241 0.824", "H -2.849 -3.086 1.147", "H 3.749 -1.283 -1.346", "H 2.325 -1.672 -1.837"], "saddle 1": ["O -2.079 0.185 1.344", "Si -0.587 0.685 0.627", "Si -0.023 2.967 0.823", "Si 1.594 3.657 -0.739", "Si 3.255 2.017 -0.962", "Si 2.350 0.065 -1.891", "Si 1.253 0.553 -3.904", "Si -0.525 1.996 -3.401", "Si 0.503 4.010 -2.784", "Si -1.781 1.163 -1.586", "Si 0.748 -0.913 -0.472", "O -3.617 -2.177 -0.681", "O -0.522 -3.617 2.883", "P -1.841 -3.267 2.297", "O -2.885 -4.354 2.796", "O -2.449 -1.903 2.755", "O -1.779 -3.282 0.738", "O 3.587 -2.077 2.323", "O 1.164 -1.667 3.327", "O 0.217 0.294 2.275", "H -2.874 0.276 0.799", "H -1.242 3.797 0.587", "H 0.470 3.330 2.186", "H 2.219 4.928 -0.265", "H 4.355 2.526 -1.831", "H 3.849 1.716 0.372", "H 3.450 -0.917 -2.131", "H 0.760 -0.722 -4.501", "H 2.178 1.179 -4.892", "H -1.344 2.219 -4.632", "H 1.465 4.459 -3.831", "H -0.502 5.097 -2.608", "H -2.467 -0.053 -2.163", "H -2.920 2.137 -1.454", "H -0.127 -1.742 -1.348", "H 1.454 -1.861 0.436", "H -4.280 -1.722 -0.137", "H -3.227 -1.477 -1.236", "H 0.563 -2.454 3.154", "H -3.801 -4.225 2.494", "H -2.250 -1.065 2.193", "H 3.517 -2.275 1.375", "H 4.052 -2.840 2.702", "H 2.067 -1.867 2.940", "H 0.709 -0.758 2.785", "H -0.130 0.807 3.023", "H -2.527 -2.828 0.210"], "intermediate 1": ["O -2.394 0.514 -0.420", "Si -0.707 0.947 -0.398", "Si 0.131 -1.225 -0.649", "Si 1.223 -1.585 -2.705", "Si 0.242 -0.321 -4.417", "Si 0.570 1.961 -4.000", "Si 2.860 2.413 -3.762", "Si 3.648 1.206 -1.917", "Si 3.499 -1.048 -2.534", "Si 2.111 1.561 -0.167", "Si -0.628 2.582 -2.073", "O -2.454 -3.040 6.146", "O -0.819 -1.359 2.830", "P -2.102 -0.735 3.437", "O -3.296 -1.534 2.901", "O -2.129 -0.797 4.982", "O -2.173 0.772 3.105", "O -0.801 1.620 1.183", "O 1.437 -0.229 3.162", "O -3.646 -1.629 0.471", "H -3.206 -2.407 0.093", "H -0.946 -2.261 -0.562", "H 1.094 -1.543 0.439", "H 1.074 -3.035 -3.039", "H -1.217 -0.618 -4.503", "H 0.846 -0.693 -5.728", "H 0.020 2.746 -5.146", "H 3.034 3.881 -3.556", "H 3.575 2.064 -5.024", "H 5.085 1.558 -1.681", "H 4.121 -1.928 -1.502", "H 4.192 -1.335 -3.824", "H 2.414 2.988 0.242", "H 2.786 0.818 0.978", "H -2.007 2.952 -2.530", "H -0.037 3.836 -1.523", "H -3.440 -1.598 1.824", "H -3.340 -3.405 5.984", "H 0.081 -0.870 2.960", "H -3.028 1.244 -0.336", "H -2.264 -1.718 5.426", "H -1.622 1.115 2.289", "H 0.004 2.025 1.536", "H 1.831 0.123 2.340", "H 1.376 0.536 3.758", "H -1.841 -3.713 5.808", "H -3.154 -0.834 0.099"], "held point 1": ["O -2.852 0.404 -0.641", "Si -1.227 0.805 -0.705", "Si -0.140 -1.280 -0.936", "Si 1.191 -1.541 -2.856", "Si 0.406 -0.227 -4.631", "Si 0.604 2.034 -4.048", "Si 2.811 2.558 -3.439", "Si 3.586 1.269 -1.637", "Si 3.408 -0.956 -2.362", "Si 2.340 1.701 0.327", "Si -0.926 2.499 -2.329", "O -2.323 -2.704 6.342", "O -0.821 -1.457 2.819", "P -1.933 -0.609 3.482", "O -3.277 -1.241 3.087", "O -1.847 -0.582 5.024", "O -1.800 0.876 3.077", "O -0.887 1.473 0.803", "O 1.605 -0.743 3.009", "O -3.792 -1.743 0.713", "H -3.281 -2.505 0.396", "H -1.207 -2.325 -0.950", "H 0.699 -1.523 0.266", "H 1.128 -2.982 -3.245", "H -1.015 -0.555 -4.939", "H 1.209 -0.513 -5.854", "H 0.208 2.877 -5.216", "H 2.851 4.014 -3.112", "H 3.661 2.375 -4.654", "H 5.063 1.537 -1.577", "H 3.907 -1.896 -1.315", "H 4.236 -1.198 -3.581", "H 3.069 2.975 0.722", "H 3.127 0.745 1.224", "H -2.263 2.725 -2.956", "H -0.554 3.760 -1.627", "H -3.471 -1.467 2.062", "H -3.237 -3.008 6.216", "H 0.159 -1.129 2.889", "H -3.517 1.109 -0.703", "H -2.043 -1.459 5.533", "H -1.437 1.096 2.132", "H 0.110 1.649 0.840", "H 1.942 -0.161 2.298", "H 1.775 -0.259 3.833", "H -1.769 -3.446 6.045", "H -3.476 -0.973 0.173"], "intermediate 2": ["O 1.471 0.141 2.910", "Si 1.056 0.613 1.353", "Si 1.762 2.853 1.056", "Si 2.452 3.461 -1.104", "Si 3.956 1.823 -1.845", "Si 2.783 -0.175 -2.196", "Si 1.151 0.190 -3.842", "Si -0.441 1.810 -3.252", "Si 0.727 3.762 -2.670", "Si -1.803 1.062 -1.477", "Si 1.911 -0.989 -0.171", "O -2.244 -2.513 -0.864", "O -1.270 -2.874 3.940", "P -2.010 -2.468 2.662", "O -1.139 -2.896 1.447", "O -3.367 -3.199 2.683", "O -2.276 -0.942 2.602", "O 0.299 -1.240 4.914", "O -4.569 -3.199 0.470", "O -0.604 0.549 1.430", "H 2.409 0.177 3.155", "H 0.678 3.751 1.548", "H 2.938 3.049 1.955", "H 3.179 4.759 -0.961", "H 4.598 2.253 -3.120", "H 5.039 1.630 -0.839", "H 3.734 -1.215 -2.694", "H 0.477 -1.110 -4.130", "H 1.880 0.573 -5.088", "H -1.128 2.155 -4.543", "H 1.367 4.384 -3.868", "H -0.213 4.785 -2.123", "H -2.387 -0.147 -2.207", "H -2.974 2.004 -1.687", "H 0.869 -2.013 -0.450", "H 3.028 -1.680 0.541", "H -2.215 -1.602 -1.225", "H -1.925 -3.088 -1.579", "H -5.240 -2.501 0.401", "H -1.523 -2.723 0.519", "H -3.914 -3.190 1.787", "H -0.170 -0.608 5.483", "H -0.592 -2.158 4.373", "H -3.843 -2.933 -0.144", "H 0.688 -0.703 4.175", "H -1.049 0.733 0.511", "H -1.554 -0.348 2.162"], "saddle 2": ["O 1.581 0.439 3.281", "Si 1.177 0.768 1.683", "Si 1.749 3.000 1.134", "Si 2.418 3.395 -1.089", "Si 3.746 1.647 -1.913", "Si 2.511 -0.344 -1.810", "Si 0.483 -0.162 -2.992", "Si -0.776 1.810 -2.719", "Si 0.671 3.655 -2.634", "Si -2.068 1.792 -0.748", "Si 2.376 -0.857 0.475", "O -3.065 -1.771 -1.270", "O -0.262 -3.400 2.419", "P -1.469 -2.735 1.739", "O -1.130 -2.640 0.222", "O -2.685 -3.662 1.976", "O -1.777 -1.344 2.315", "O 1.118 -2.148 4.081", "O -4.670 -3.198 0.472", "O -0.457 0.564 1.539", "H 1.279 1.050 3.973", "H 0.623 3.906 1.500", "H 2.909 3.364 2.000", "H 3.223 4.653 -1.066", "H 4.134 1.964 -3.317", "H 5.000 1.496 -1.121", "H 3.301 -1.437 -2.454", "H -0.354 -1.354 -2.671", "H 0.866 -0.300 -4.430", "H -1.531 1.950 -4.008", "H 1.322 3.910 -3.953", "H -0.107 4.883 -2.298", "H -3.227 0.914 -1.198", "H -2.737 3.144 -0.828", "H 1.797 -2.207 0.701", "H 3.776 -0.875 0.991", "H -3.141 -0.795 -1.263", "H -2.993 -2.020 -2.206", "H -5.340 -2.635 0.892", "H -1.862 -2.278 -0.386", "H -3.532 -3.478 1.397", "H 1.986 -2.571 4.181", "H 0.324 -2.844 3.101", "H -4.254 -2.639 -0.226", "H 1.307 -1.210 3.827", "H -1.069 1.107 0.725", "H -1.173 -0.503 1.977"], "the products' complex": ["O 1.402 -1.724 1.950", "Si 1.669 -0.460 0.874", "Si 1.616 1.641 1.934", "Si 1.341 3.181 0.186", "Si 3.164 3.057 -1.286", "Si 3.411 0.883 -2.134", "Si 1.515 0.243 -3.373", "Si -0.463 1.433 -2.925", "Si -0.668 2.627 -0.910", "Si -2.293 -0.023 -3.113", "Si 3.635 -0.669 -0.391", "O -0.193 -3.040 -1.360", "O -1.002 -2.746 2.461", "P -2.127 -2.308 1.443", "O -2.172 -3.342 0.271", "O -3.470 -2.573 2.177", "O -1.914 -0.898 0.980", "O -3.992 -0.894 4.025", "O -2.525 1.040 2.831", "O 0.428 -0.576 -0.215", "H 1.979 -1.809 2.727", "H 0.486 1.745 2.900", "H 2.889 1.868 2.673", "H 1.237 4.568 0.725", "H 2.950 4.001 -2.419", "H 4.411 3.468 -0.581", "H 4.610 0.834 -3.021", "H 1.285 -1.214 -3.188", "H 1.811 0.450 -4.820", "H -0.585 2.446 -4.016", "H -1.390 3.890 -1.237", "H -1.534 1.870 0.030", "H -2.271 -1.026 -2.021", "H -2.264 -0.746 -4.414", "H 3.777 -2.046 -0.942", "H 4.813 -0.374 0.470", "H 0.526 -3.667 -1.188", "H 0.154 -2.163 -1.077", "H -0.092 -2.367 2.283", "H -1.393 -3.267 -0.391", "H -3.690 -1.925 2.953", "H -3.451 -0.115 3.723", "H -3.616 -1.159 4.879", "H -2.230 0.420 2.122", "H -1.708 1.322 3.270", "H -3.574 0.730 -3.029", "H -0.493 -0.583 0.167"], "saddle 3": ["O 0.434 1.075 1.145", "Si 0.016 -0.376 0.361", "Si 1.944 -1.281 -0.649", "Si 1.711 -1.919 -2.898", "Si -0.491 -2.624 -3.286", "Si -1.942 -0.794 -3.079", "Si -1.279 0.934 -4.521", "Si 0.882 1.691 -4.012", "Si 2.267 -0.168 -4.358", "Si 1.037 2.451 -1.780", "Si -1.986 -0.058 -0.848", "O -2.701 -1.341 2.882", "O 1.928 0.998 3.293", "P 1.558 -0.119 4.329", "O 1.442 -1.481 3.565", "O 2.826 -0.264 5.249", "O 0.386 0.205 5.189", "O -1.540 2.468 2.471", "O -0.292 -1.409 1.646", "O -1.944 0.751 4.285", "H 0.732 1.698 0.414", "H 3.074 -0.327 -0.486", "H 2.290 -2.504 0.135", "H 2.634 -3.072 -3.122", "H -0.870 -3.697 -2.322", "H -0.602 -3.195 -4.658", "H -3.329 -1.231 -3.421", "H -2.278 2.037 -4.393", "H -1.384 0.428 -5.922", "H 1.228 2.658 -5.109", "H 2.185 -0.691 -5.754", "H 3.700 0.182 -4.121", "H 2.425 3.064 -1.909", "H 0.225 3.725 -1.972", "H -3.044 -0.826 -0.124", "H -2.369 1.378 -0.775", "H -2.945 -2.140 3.379", "H -3.431 -1.183 2.259", "H 1.364 1.061 2.455", "H 0.750 -1.514 2.818", "H 3.662 -0.472 4.793", "H -1.174 3.301 2.809", "H -0.812 2.046 1.955", "H -1.191 -1.412 2.067", "H -2.283 -0.060 3.792", "H -1.019 0.517 4.657", "H -1.797 1.492 3.570"]}, "notes_on_the_results": {"doubts": ["For saddle 3: the surface is so flat that the vibrations don't confirm it as a saddle."]}, "run_times": ["search by a learned potential (OrbMol-v2) plus a model of solvation (47 atoms): 1,657 s on 32 vCPUs (AMD EPYC).", "convergence of saddles, with the descents to their ends, by B3LYP-D4 in C-PCM water, in PySCF, 17 runs (47 atoms): 685 to 7,573 s each on 32 vCPUs (AMD EPYC, Intel Xeon).", "relaxation of the lowest candidates by B3LYP-D4 in C-PCM water, in PySCF, 6 runs (47 atoms): 180 to 3,602 s each on 32 vCPUs (AMD EPYC, Intel Xeon).", "vibrations by B3LYP-D4 in C-PCM water, in PySCF, 42 runs (27 to 47 atoms): 783 to 3,814 s each on 32 vCPUs (AMD EPYC, Intel Xeon).", "def2-TZVPD single points in PySCF, in four functionals in SMD water, and in ωB97M-V also in C-PCM and a vacuum, 13 runs (47 atoms): 1,525 to 3,549 s each on 16 vCPUs (AMD EPYC, Intel Xeon).", "search by a learned potential (OrbMol-v2) plus a model of solvation, 4 runs (20 to 30 atoms): 60 to 636 s each on 16 vCPUs (AMD EPYC, Intel Xeon).", "relaxation of the lowest candidates by B3LYP-D4 in C-PCM water, in PySCF, 2 runs (27 to 30 atoms): 78 to 766 s each on 16 vCPUs (AMD EPYC).", "relaxation of the lowest candidates by B3LYP-D4 in C-PCM water, in PySCF, 2 runs (20 atoms): 146 to 182 s each on 8 vCPUs (AMD EPYC).", "vibrations by B3LYP-D4 in C-PCM water, in PySCF, 2 runs (20 atoms): 343 to 352 s each on 16 vCPUs (AMD EPYC, Intel Xeon).", "def2-TZVPD single points in PySCF, in four functionals in SMD water, and in ωB97M-V also in C-PCM and a vacuum, 3 runs (3 to 20 atoms): 18 to 464 s each on 4 vCPUs (AMD EPYC, Intel Xeon).", "search by a learned potential (OrbMol-v2) plus a model of solvation (3 atoms): 10 s on 4 vCPUs (AMD EPYC).", "relaxation of the lowest candidates by B3LYP-D4 in C-PCM water, in PySCF (3 atoms): 17 s on 4 vCPUs (AMD EPYC).", "vibrations by B3LYP-D4 in C-PCM water, in PySCF (3 atoms): 7 s on 4 vCPUs (AMD EPYC).", "def2-TZVPD single points in PySCF, in four functionals in SMD water, and in ωB97M-V also in C-PCM and a vacuum, 2 runs (27 to 30 atoms): 598 to 897 s each on 8 vCPUs (AMD EPYC)."]}